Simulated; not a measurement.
{"formula": "Tl4NpO5", "space_group": "I4/m", "property": "altermagnetism and spin splitting", "method": {"name": "r²SCAN+U (U = 1 eV on Np)", "program": "dft", "known_error": "Its classing of a given order agreed with a second analysis for all 137 antiferromagnets in our tests, so it is as sure as the calculated order and structure."}, "notes": ["The values leave out spin–orbit coupling.", "The remaining notes are on the crystal's structure and ground state.", "The moments on neptunium are the spins alone, without the orbital moment, which opposes the spin and is usually as large or larger. The real moments on neptunium, and their order, may be quite different, or they may vanish.", "With spin–orbit coupling a gap in r²SCAN+U is usually too narrow, so it needn't be nearer the real one than the gap without.", "r²SCAN+U can choose the wrong magnetic order, or give one to a crystal that really has none."], "structure": {"cell": {"a": 9.418, "c": 4.381}, "sites": [["Tl", "8h", 0.1977, 0.4102, 0], ["Np", "2a", 0, 0, 0], ["O", "2b", 0, 0, 0.5], ["O", "8h", 0.1446, 0.8405, 0]], "relaxed_in": "r²SCAN+U (U = 1 eV on Np)", "starting_structure": "a calculated one, made by putting other elements into a structure from the Materials Project or the Crystallography Open Database and relaxing it with the learned potential PET-OMat"}, "values": {"is_altermagnet": false, "largest_spin_moment_within_a_sphere_μB": 1.05}, "ground_state": {"method": "r²SCAN+U", "program": "dft", "energy_above_hull_meV_per_atom": 0, "magnetic_order": "antiferromagnetic"}, "notes_on_the_results": {"notes": ["In the calculated order, spins are opposed in all of the Np–Np pairs at 4.38 Å. The real crystal's pattern can be another.", "It isn't an altermagnet, since a translation takes one spin's atoms to the other's, which makes the two spins' bands the same at every k-point. None of the orders that were searched is one."]}}